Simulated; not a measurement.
{"material": "amorphous Al₀.₅Zr₀.₅O₁.₀₇N₀.₄₆ on GaN", "family": "amorphous insulators on GaN and silicon carbide", "design": {"channel": "GaN", "host": "Zr", "guest": "Al", "share": 0.5, "nitrogen": 0.3}, "what": "one cell of amorphous Al₀.₅Zr₀.₅O₁.₀₇N₀.₄₆", "formula": "Al22Zr22N20O47", "method": "Quenched from the melt with the learned potential PET-MAD, which also gave the vibrations, and relaxed with its cell in r²SCAN (our DFT code). The gap with vibrations is from one snapshot, so its difference from the gap at rest is noisy. A gap is at Γ. It passes over one filled level for every 20 anions, and up to as many empty ones that are spread over fewer than ten atoms. The optical permittivity is from r²SCAN in VASP.", "check_against_measurements": {"summary": "Barriers for holes were compared with 18 photoemission values from three groups, mostly of simple oxides on GaN. A change of insulator within one group's values was 0.63 eV off, against 1.03 eV for predicting no change, but among the metal oxides alone it was hardly better than predicting no change. Barriers for electrons failed the same check (1.6 eV off, no better than no change), and oxynitrides, the interface's own dipole and the other properties are unchecked.", "properties": {"barrier for holes": {"bar": "missed, with an error in a change of 0.63 eV, where 0.5 was allowed and predicting no change gives 1.03", "least_change_taken_as_resolved": "0.65 eV"}}, "failed": {"barrier for electrons": "an error in a change of 1.63 eV, against a bar of 0.50 and 1.60 for predicting no change"}}, "known_limit": "Against 12 measured cases on GaN and SiC, ten of this method's conduction edges were within about 0.8 eV, as often high as low. MgO's was about 3 eV too low, and that of an oxide of Al and Ti 1.5 eV too high. So a change in the barrier for electrons between insulators was no better than predicting none.", "caveats": ["By our own rule, a cell is partly crystallised if its cations' strongest Bragg peak is over half a perfect crystal's. Glassy ones have 0.15 to 0.4 of it, and some lie between.", "The hybrid's gaps of these glasses can miss those of real films by about 2 eV either way. Silica's is 9.9 eV against a measured 8.9 (Afanas'ev and Stesmans, 2000), and MgO's barriers on GaN are 2.3 eV for holes and 0.1 for electrons, against a measured 1.2 and 2.8 (Supardan and colleagues, 2019)."], "quench_ps": 14.1, "partly_crystallised": false, "density_g_cm3": 4.428, "optical_permittivity_zz": 4.581, "gap_ev": {"r2scan": 3.159, "hse06": 3.993, "dielectric_dependent_pbe0": 4.488, "dielectric_dependent_pbe0_with_vibrations": 4.25}, "cations": {"Al": {"anions_around": 4.227, "median_bond_angstrom": 1.796}, "Zr": {"anions_around": 6.545, "median_bond_angstrom": 2.188}}, "largest_force_left_ev_angstrom": 0.05, "structure_from_learned_potential": {"lattice_angstrom": [[11.096, 0.0, 0.0], [0.0, 11.096, 0.0], [0.0, 0.0, 11.096]], "sites_fractional": [["Al", 0.8232, 0.2885, 0.6127], ["N", 0.425, 0.6175, 0.929], ["N", 0.0283, 0.0766, 0.4159], ["Zr", 0.8023, 0.5701, 0.1118], ["Zr", 0.1946, 0.7719, 0.6859], ["Zr", 0.8959, 0.084, 0.1307], ["Zr", 0.5169, 0.2499, 0.7702], ["N", 0.6477, 0.2799, 0.6167], ["O", 0.3075, 0.9165, 0.6146], ["O", 0.4021, 0.8157, 0.3235], ["Zr", 0.7402, 0.8198, 0.2676], ["N", 0.8858, 0.7006, 0.2336], ["Zr", 0.7243, 0.8094, 0.5798], ["O", 0.5141, 0.0816, 0.6653], ["Al", 0.6534, 0.0845, 0.2558], ["O", 0.8244, 0.2204, 0.4661], ["O", 0.2831, 0.8297, 0.0998], ["O", 0.463, 0.8475, 0.7859], ["O", 0.2802, 0.1634, 0.4459], ["Zr", 0.155, 0.1078, 0.2462], ["Zr", 0.353, 0.4604, 0.8246], ["N", 0.9999, 0.2249, 0.2182], ["N", 0.5355, 0.432, 0.8093], ["O", 0.3375, 0.2706, 0.8713], ["N", 0.8447, 0.0904, 0.9564], ["O", 0.2777, 0.2774, 0.2321], ["Al", 0.6244, 0.582, 0.3205], ["O", 0.4664, 0.3283, 0.3963], ["Al", 0.1122, 0.4648, 0.4046], ["O", 0.6279, 0.6663, 0.1818], ["Zr", 0.3767, 0.2, 0.0571], ["N", 0.063, 0.9779, 0.1419], ["O", 0.8189, 0.6944, 0.98], ["Zr", 0.9541, 0.9934, 0.7297], ["Al", 0.866, 0.5669, 0.7039], ["Zr", 0.3616, 0.4585, 0.275], ["Zr", 0.4366, 0.7075, 0.488], ["Al", 0.457, 0.9593, 0.2923], ["Al", 0.0304, 0.5997, 0.2364], ["N", 0.5814, 0.7942, 0.9893], ["N", 0.4786, 0.5551, 0.3888], ["O", 0.6977, 0.7985, 0.7581], ["N", 0.3916, 0.3446, 0.6492], ["Al", 0.8886, 0.9953, 0.4463], ["O", 0.2233, 0.9525, 0.3428], ["O", 0.6867, 0.445, 0.0315], ["Zr", 0.648, 0.1125, 0.541], ["Al", 0.9575, 0.7192, 0.9023], ["O", 0.1586, 0.3775, 0.7356], ["O", 0.2601, 0.4494, 0.4531], ["O", 0.0084, 0.3021, 0.923], ["Al", 0.6369, 0.3513, 0.1552], ["Al", 0.6808, 0.1525, 0.9773], ["O", 0.8511, 0.6718, 0.5849], ["Al", 0.9957, 0.8197, 0.1539], ["O", 0.734, 0.2786, 0.8653], ["N", 0.1956, 0.4786, 0.9688], ["Al", 0.8831, 0.2229, 0.8665], ["N", 0.9636, 0.4928, 0.1199], ["O", 0.6231, 0.0135, 0.9128], ["O", 0.9986, 0.5725, 0.3981], ["O", 0.5401, 0.0937, 0.3785], ["Zr", 0.0917, 0.3677, 0.0971], ["Al", 0.3941, 0.2015, 0.3406], ["O", 0.2662, 0.6982, 0.5366], ["O", 0.0578, 0.7537, 0.0196], ["N", 0.5172, 0.6177, 0.6302], ["Zr", 0.2295, 0.3043, 0.5716], ["O", 0.3731, 0.6093, 0.1574], ["Zr", 0.5669, 0.6646, 0.8024], ["Al", 0.1105, 0.5068, 0.8193], ["N", 0.7902, 0.9932, 0.5874], ["O", 0.7876, 0.0234, 0.3166], ["O", 0.7019, 0.456, 0.2608], ["O", 0.5468, 0.8731, 0.5384], ["O", 0.7355, 0.5583, 0.801], ["Al", 0.4914, 0.9195, 0.9256], ["O", 0.9109, 0.8612, 0.8418], ["Al", 0.2518, 0.818, 0.2573], ["Al", 0.5029, 0.6738, 0.0752], ["O", 0.0915, 0.0419, 0.8508], ["Al", 0.8774, 0.6761, 0.4234], ["N", 0.6953, 0.1921, 0.1444], ["Al", 0.683, 0.4294, 0.875], ["O", 0.4754, 0.3535, 0.1532], ["O", 0.5332, 0.2141, 0.9544], ["N", 0.1941, 0.167, 0.036], ["O", 0.0591, 0.3299, 0.4619], ["Zr", 0.7455, 0.8737, 0.9412], ["O", 0.2218, 0.8194, 0.866], ["O", 0.1755, 0.15, 0.6596], ["Zr", 0.2555, 0.6668, 0.9878], ["O", 0.3852, 0.0842, 0.2203], ["O", 0.1586, 0.4871, 0.2492], ["O", 0.2392, 0.6025, 0.7725], ["N", 0.6981, 0.7, 0.409], ["Zr", 0.1756, 0.0145, 0.5214], ["O", 0.5944, 0.9389, 0.2183], ["N", 0.9985, 0.6161, 0.7874], ["Al", 0.9639, 0.2272, 0.3863], ["O", 0.3736, 0.0186, 0.972], ["O", 0.9075, 0.185, 0.7138], ["Al", 0.4568, 0.9339, 0.6577], ["O", 0.8739, 0.8397, 0.4221], ["O", 0.8373, 0.8981, 0.1133], ["N", 0.0647, 0.8975, 0.6237], ["Zr", 0.191, 0.9597, 0.9906], ["O", 0.8778, 0.4254, 0.6456], ["Zr", 0.1589, 0.2145, 0.8469], ["Zr", 0.519, 0.4318, 0.5532], ["O", 0.1161, 0.7371, 0.2465]]}, "structure_after_r2scan": {"lattice_angstrom": [[11.186, -0.081, 0.016], [-0.081, 11.041, -0.04], [0.016, -0.04, 11.03]], "sites_fractional": [["Al", 0.8239, 0.2889, 0.6141], ["N", 0.4237, 0.6166, 0.928], ["N", 0.0298, 0.0801, 0.4214], ["Zr", 0.802, 0.5702, 0.1122], ["Zr", 0.1923, 0.7681, 0.6859], ["Zr", 0.8961, 0.0833, 0.132], ["Zr", 0.5135, 0.2508, 0.7693], ["N", 0.6484, 0.2812, 0.6166], ["O", 0.3094, 0.9088, 0.6085], ["O", 0.3985, 0.8199, 0.3262], ["Zr", 0.7435, 0.8211, 0.2679], ["N", 0.888, 0.7006, 0.2339], ["Zr", 0.7244, 0.8088, 0.5793], ["O", 0.5126, 0.0807, 0.666], ["Al", 0.6567, 0.0866, 0.2563], ["O", 0.826, 0.2182, 0.4673], ["O", 0.2829, 0.8302, 0.1], ["O", 0.4629, 0.8453, 0.7846], ["O", 0.2815, 0.1623, 0.4474], ["Zr", 0.1527, 0.109, 0.2492], ["Zr", 0.3515, 0.4612, 0.8245], ["N", 0.0016, 0.2253, 0.2205], ["N", 0.5354, 0.4334, 0.8097], ["O", 0.3373, 0.2721, 0.8736], ["N", 0.8408, 0.0891, 0.9577], ["O", 0.2787, 0.2753, 0.2348], ["Al", 0.6232, 0.5833, 0.321], ["O", 0.4682, 0.3291, 0.3944], ["Al", 0.1151, 0.47, 0.4083], ["O", 0.628, 0.6675, 0.1821], ["Zr", 0.3781, 0.1969, 0.0565], ["N", 0.0608, 0.9794, 0.1431], ["O", 0.8197, 0.6921, 0.9791], ["Zr", 0.9547, 0.9933, 0.7278], ["Al", 0.8685, 0.5681, 0.701], ["Zr", 0.3605, 0.4582, 0.2739], ["Zr", 0.4293, 0.7076, 0.4892], ["Al", 0.4631, 0.9596, 0.2928], ["Al", 0.0297, 0.5998, 0.2382], ["N", 0.581, 0.7923, 0.988], ["N", 0.4773, 0.5577, 0.3888], ["O", 0.6959, 0.7959, 0.7576], ["N", 0.3907, 0.3454, 0.6486], ["Al", 0.8878, 0.0007, 0.4458], ["O", 0.2159, 0.9515, 0.3429], ["O", 0.683, 0.4483, 0.0303], ["Zr", 0.6479, 0.1123, 0.5435], ["Al", 0.9562, 0.7217, 0.9005], ["O", 0.16, 0.3766, 0.7377], ["O", 0.2622, 0.4478, 0.4521], ["O", 0.009, 0.2984, 0.9272], ["Al", 0.6336, 0.3525, 0.1545], ["Al", 0.6795, 0.1523, 0.9765], ["O", 0.8543, 0.6758, 0.5853], ["Al", 0.9959, 0.8199, 0.1531], ["O", 0.7367, 0.2807, 0.8672], ["N", 0.1928, 0.4811, 0.9698], ["Al", 0.8823, 0.222, 0.8686], ["N", 0.9614, 0.4925, 0.1215], ["O", 0.6226, 0.0112, 0.9124], ["O", 0.0009, 0.5759, 0.4008], ["O", 0.5454, 0.0931, 0.3803], ["Zr", 0.0878, 0.3713, 0.0993], ["Al", 0.3934, 0.2019, 0.3406], ["O", 0.2593, 0.6902, 0.5337], ["O", 0.0578, 0.7619, 0.0148], ["N", 0.51, 0.6165, 0.6302], ["Zr", 0.228, 0.3029, 0.5715], ["O", 0.3741, 0.6096, 0.1574], ["Zr", 0.566, 0.6604, 0.8011], ["Al", 0.11, 0.5069, 0.8195], ["N", 0.7894, 0.9931, 0.5873], ["O", 0.7925, 0.0268, 0.3111], ["O", 0.6992, 0.4572, 0.2613], ["O", 0.5475, 0.8699, 0.5382], ["O", 0.7369, 0.5567, 0.7951], ["Al", 0.4911, 0.9169, 0.9253], ["O", 0.9075, 0.8611, 0.8385], ["Al", 0.2508, 0.8195, 0.2574], ["Al", 0.5039, 0.672, 0.0745], ["O", 0.0889, 0.0407, 0.8535], ["Al", 0.8794, 0.6787, 0.4229], ["N", 0.6934, 0.1948, 0.1432], ["Al", 0.6828, 0.43, 0.873], ["O", 0.4737, 0.354, 0.1508], ["O", 0.5335, 0.2128, 0.9516], ["N", 0.1965, 0.1624, 0.0367], ["O", 0.061, 0.3339, 0.4651], ["Zr", 0.7441, 0.8742, 0.939], ["O", 0.225, 0.8195, 0.8634], ["O", 0.1785, 0.1473, 0.6628], ["Zr", 0.2566, 0.6677, 0.9878], ["O", 0.3891, 0.0825, 0.2225], ["O", 0.1572, 0.4875, 0.2507], ["O", 0.2391, 0.6013, 0.7725], ["N", 0.7031, 0.6982, 0.4086], ["Zr", 0.1756, 0.0111, 0.5216], ["O", 0.5989, 0.9386, 0.2184], ["N", 0.0008, 0.6171, 0.7864], ["Al", 0.966, 0.2298, 0.3898], ["O", 0.3746, 0.0158, 0.9724], ["O", 0.9081, 0.1862, 0.7151], ["Al", 0.4562, 0.9313, 0.6565], ["O", 0.8748, 0.8441, 0.4191], ["O", 0.8383, 0.8953, 0.1116], ["N", 0.0655, 0.8953, 0.6252], ["Zr", 0.1897, 0.9584, 0.9907], ["O", 0.8824, 0.4266, 0.6414], ["Zr", 0.1587, 0.2133, 0.8499], ["Zr", 0.5184, 0.4327, 0.5525], ["O", 0.117, 0.7363, 0.2426]]}, "run_times": ["r²SCAN and HSE06 on the channel's crystal in our DFT code (4 atoms): 11 s on 16 vCPUs (Intel Xeon).", "melt, quench and vibrations of the glass with PET-MAD, 6 runs (111 atoms): 904 to 1,406 s each on 4 vCPUs (Intel Xeon).", "r²SCAN relaxation of the glass in our DFT code, 6 runs (111 atoms): 122 to 848 s each on 16 vCPUs (AMD EPYC, Intel Xeon).", "levels of the glass in our DFT code, once with HSE06 and twice with dielectric-dependent PBE0, 6 runs (111 atoms): 263 to 396 s each on 16 vCPUs (AMD EPYC, Intel Xeon).", "melt and quench of the insulator on the channel with PET-MAD, 10 runs (297 atoms): 745 to 3,485 s each on 16 vCPUs (AMD EPYC, Intel Xeon).", "r²SCAN relaxation of the stack in our DFT code, 10 runs (387 atoms): 355 to 824 s each on 16 vCPUs (AMD EPYC, Intel Xeon)."]}